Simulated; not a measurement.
{"formula": "RuGe4P4", "space_group": "P1", "property": "band gap under pressure", "method": {"name": "r²SCAN, from cells of slightly less and more volume with the shape and atoms relaxed, at 0 K", "program": "dft", "known_error": "In our tests of r²SCAN on nine mostly stiff crystals without moments, the gap's dE/d ln V was on average 1.0 eV from the measured one and its dE/dP 7 meV per GPa, though a soft crystal's error per GPa can be many times that."}, "notes": ["The remaining notes are on the crystal's structure and ground state.", "The gap in r²SCAN is typically 20 to 30% too narrow, by our tests."], "structure": {"cell": {"a": 5.081, "b": 5.783, "c": 6.339, "alpha": 85.69, "beta": 68.44, "gamma": 70.76}, "sites": [["Ru", "1a", 0, 0, 0], ["Ge", "1a", 0.2368, 0.3325, 0.4289], ["Ge", "1a", 0.3567, 0.5804, 0.881], ["Ge", "1a", 0.6673, 0.7642, 0.224], ["Ge", "1a", 0.8401, 0.9642, 0.6855], ["P", "1a", 0.1535, 0.0059, 0.3098], ["P", "1a", 0.3295, 0.2116, 0.7631], ["P", "1a", 0.6307, 0.3915, 0.1179], ["P", "1a", 0.7639, 0.6296, 0.562]], "relaxed_in": "r²SCAN", "starting_structure": "a calculated one from the Alexandria database"}, "values": {"gap_slope_with_pressure_meV_per_GPa": 24.6, "gap_slope_with_log_volume_eV": -2.77, "least_direct_gap_slope_with_log_volume_eV": -4.49, "hydrostatic_bulk_modulus_GPa": 113}, "ground_state": {"method": "r²SCAN", "program": "dft", "energy_above_hull_meV_per_atom": 34, "band_gap_eV": 1.27, "magnetic_order": "none"}, "notes_on_the_results": {"notes": ["With 2% less and more volume (steps of 0.02 in ln V), and the shape and atoms relaxed, the pressure changes by +2.36 and −2.15 GPa, which is a bulk modulus of 113 GPa. Each 1% of volume changes a by 0.33%, b by 0.33% and c by 0.33%, and the angles too.", "The r²SCAN gap changes by +55 meV when squeezed and by −56 meV when stretched, so dE/d ln V is −2.77 eV and dE/dP is 24.6 meV per GPa.", "The least direct gap changes by +91 meV when squeezed and by −89 meV when stretched, so its dE/d ln V is −4.49 eV and its dE/dP is 39.8 meV per GPa."]}, "run_times": {"this_property": ["r²SCAN relaxation in a fixed cell, 9 runs (9 atoms, 280 k-points): from 19 s to 35 s (both of those: 3 steps) on 16 vCPUs (AMD EPYC), summing to 4.3 min.", "r²SCAN single point with band energies (9 atoms, 75 k-points, bands at 120 k-points): 9 s on 16 vCPUs (AMD EPYC).", "r²SCAN single point with band energies, 2 runs (9 atoms, bands at 107 k-points): 13 s (72 k-points) and 28 s (75 k-points) on 4 vCPUs (AMD EPYC).", "Together these used 74 vCPU-minutes."]}}